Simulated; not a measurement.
{"material": "amorphous Si₇₃B₁₆Al₁₁ oxide", "family": "silicate glasses and oxynitrides", "design": {"base": "Si", "second": "Al", "second_percent": 11, "third": "B", "third_percent": 16, "fourth": null, "fourth_percent": 0, "nitrogen": 0}, "nominal_atomic_percent": {"Al": 3.84, "B": 5.58, "O": 65.1, "Si": 25.48}, "method": "The learned potential PET-MAD-S 1.6 cooled 6 melts of about 102 atoms (starting temperature 4400 to 4500 K) at 120 K/ps, with its pressure corrected to DFT's, to 45% of their starting temperature, and then to 300 K in a few ps. r²SCAN+rVV10 then relaxed each glass's atoms and volume at 0 K. Springs kept the hot anions from pairing. So fast a quench leaves more disorder than a real glass has, and the composition may really crystallise or unmix. VASP then calculated the cells in r²SCAN+rVV10 at one k-point, without spin. A cell counts as relaxed if no force is over 0.15 eV/Å. A learned potential proposes how the ions follow a strain or a field, and directions in which it slides are pinned. That can leave one cell's modulus a fifth too high. The moduli are Voigt's averages, an upper bound. Neighbours are counted within 1.32 times the cation's usual distance to its three nearest anions, and their means are over the cations. The mean bond length averages each kind of bond's median. The formation energy is from the elements' crystals and molecules, whose runs had their own cutoff and k-meshes, with no correction. The electrons' responses are plain r²SCAN's. The spectrum is of independent electrons on a finer mesh, with the empty bands raised by HSE06's shift. Tauc's line is fitted where α is 30,000 to 200,000 per cm, and no gap is given where it ends well below the cells' lowest transitions. The index is at 633 nm, from ε∞ in a finite field, with that spectrum's dispersion.", "check_against_measurements": {"summary": "Against measurements on dense films and bulk glasses of oxides and oxynitrides, this method's mean error, and its root-mean-square error in a change, were: density 1% low and 5% (45 cases); Young's modulus 18% low and 21% (29 cases); index 1% high and 3% (34 cases); dielectric constant κ 3% low and 37% (76 cases); Tauc gap 13% low and 23% (31 cases, and 1 with no value). Over amorphous materials of all sorts, they were 1% high and 2% for 50 bond lengths, and 1% high and 13% for 53 coordination numbers. No formation energy or thermal conductivity was compared.", "properties": {"density": {"bar": "met", "least_change_taken_as_resolved": "12%"}, "Young's modulus": {"bar": "missed, with an error in a change of 21% (23% among films), against a bar of 11% and 64% for predicting no change", "least_change_taken_as_resolved": "26%"}, "refractive index": {"bar": "missed, with an error in a change of 4.1% among films, against a bar of 3.5% and 19% for predicting no change", "least_change_taken_as_resolved": "7%"}, "dielectric constant κ": {"bar": "missed, with an error in a change of 37% (45% among films), against a bar of 15% and 90% for predicting no change", "least_change_taken_as_resolved": "57%"}, "Tauc gap": {"bar": "missed, with an error in a change of 23%, against a bar of 9% and 39% for predicting no change", "least_change_taken_as_resolved": "26%"}, "mean bond length": {"bar": "missed, with an error in a change of 2.7% among films, against a bar of 2% and 22% for predicting no change", "least_change_taken_as_resolved": "4%"}, "mean coordination number": {"bar": "missed, with an error in a change of 13% (15% among films), against a bar of 10% and 69% for predicting no change", "least_change_taken_as_resolved": "17%"}}}, "density_g_per_cm3": {"mean": 2.17, "standard_error": 0.021, "cells": 6}, "youngs_modulus_gpa": {"mean": 55.285, "standard_error": 2.903, "cells": 6}, "refractive_index": {"mean": 1.47, "standard_error": 0.006, "cells": 4}, "static_dielectric_constant": {"mean": 3.914, "standard_error": 0.047, "cells": 4}, "tauc_gap_ev": {"mean": 7.41, "standard_error": 0.164, "cells": 4}, "mean_coordination": {"mean": 3.831, "standard_error": 0.01, "cells": 6}, "mean_bond_length_angstrom": {"mean": 1.6, "standard_error": 0.003, "cells": 6}, "formation_energy_ev_per_atom": {"mean": -2.906, "standard_error": 0.018, "cells": 6}, "reuss_lower_bound_on_youngs_modulus_gpa": 46.496, "neighbours": {"Al": {"O": {"number": 3.917, "median_distance_angstrom": 1.73}}, "B": {"O": {"number": 3.0, "median_distance_angstrom": 1.368}}, "O": {"Al": {"number": 0.237, "median_distance_angstrom": 1.73}, "B": {"number": 0.257, "median_distance_angstrom": 1.368}, "Si": {"number": 1.562, "median_distance_angstrom": 1.619}}, "Si": {"O": {"number": 4.0, "median_distance_angstrom": 1.619}}}, "spectrum": {"note": "Near and below the gap it includes the defect states that so fast a quench leaves.", "photon_energy_ev": [6.4, 6.9, 7.4, 7.9, 8.4, 8.9, 9.4, 9.9, 10.4], "epsilon_2": [0.0, 0.006, 0.024, 0.07, 0.172, 0.337, 0.547, 0.915, 1.231]}, "notes_on_the_results": {"remarks": ["HSE06's highest filled and lowest empty levels at Γ, which may be a defect's, lie 6.25, 6.41, 6.75, 6.93 eV apart in the cells. It puts the six levels on each side of the gap 1.14 eV further apart, on average, than r²SCAN does.", "Tauc's line is fitted to the cells' mean r²SCAN spectrum of independent electrons, raised by that much, where α is 30,000 to 200,000 cm⁻¹. α first reaches 10,000 cm⁻¹ at 7.70 eV and 100,000 cm⁻¹ at 9.05 eV.", "The cells' own indices are 1.469, 1.459, 1.487, 1.463, and those cells' mean density is 2.185 g/cm³."]}, "run_times": ["melt and quench on the learned potential PET-MAD-S 1.6 (with VASP's single points, to correct its pressure), 6 runs (98 to 103 atoms): 6,280 to 9,338 s each on 4 vCPUs (AMD EPYC).", "r²SCAN+rVV10 relaxation in VASP, 6 runs (98 to 103 atoms): 239 to 995 s each on 16 vCPUs (AMD EPYC, Intel Xeon).", "r²SCAN response to a field in VASP, 4 runs (98 to 103 atoms): 635 to 1,564 s each on 16 vCPUs (AMD EPYC, Intel Xeon).", "r²SCAN response to a field in VASP (again, by damped steps, as the Born charges had missed their sum rule), 2 runs (98 to 103 atoms): 983 to 3,842 s each on 16 vCPUs (AMD EPYC, Intel Xeon).", "r²SCAN+rVV10 force constants in VASP, 4 runs (98 to 103 atoms): 253 to 981 s each on 16 vCPUs (AMD EPYC).", "r²SCAN+rVV10 elastic constants in VASP, 6 runs (98 to 103 atoms): 817 to 1,053 s each on 16 vCPUs (AMD EPYC, Intel Xeon).", "HSE06 levels in VASP, 4 runs (98 to 103 atoms): 89 to 141 s each on 16 vCPUs (AMD EPYC, Intel Xeon).", "r²SCAN optical spectrum in VASP, 4 runs (98 to 103 atoms): 382 to 762 s each on 16 vCPUs (AMD EPYC, Intel Xeon)."]}